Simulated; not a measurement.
{"formula": "Hf2ON2", "space_group": "P2_1/m", "property": "effective masses", "method": {"name": "r²SCAN without spin–orbit coupling or phonons, as the bare bands' conductivity masses, averaged over each edge's carriers at 300 K", "program": "The DFT code and BoltzTraP2 26.3.1", "known_error": "In our tests against HSE06 with spin–orbit coupling, r²SCAN's mean masses were 8% off for the electrons of 12 semiconductors and 13% off for the holes of nine, which were mostly too light."}, "notes": ["A carrier's mass is the harmonic mean over directions.", "The distance to the next band is the least at one k-point, among the states within 0.1 eV of the edge.", "Values are capped at 50 mₑ. A heavier mass is only rough, and the interpolation's noise can make it far too light.", "Coordinates of k are in the reciprocal axes of the conventional cell.", "The remaining notes are on the crystal's structure and ground state.", "The gap in r²SCAN is typically 20 to 30% too narrow, by our tests."], "structure": {"cell": {"a": 4.255, "b": 3.427, "c": 8.664, "beta": 100.37}, "sites": [["Hf", "2e", 0.122, 0.25, 0.1706], ["Hf", "2e", 0.2896, 0.25, 0.6067], ["O", "2e", 0.8151, 0.25, 0.9378], ["N", "2e", 0.6679, 0.25, 0.2508], ["N", "2e", 0.7846, 0.25, 0.5963]], "relaxed_in": "r²SCAN", "starting_structure": "a calculated one from the Materials Project"}, "values": {"electron_mass_mₑ": 0.57, "electron_masses_by_direction_mₑ": {"at 4° from a": 0.31, "along b": 0.64, "at 4° from the normal to the ab plane": 2.3}, "electron_density_of_states_mass_mₑ": 1.1, "effective_density_of_conduction_states_at_300_K_per_cm3": 3.1e+19, "conduction_bottom_at": "near k = (0, 0.38, 0)", "distance_to_the_next_conduction_band_eV": 0.44, "hole_mass_mₑ": 0.43, "hole_masses_by_direction_mₑ": {"along a": 0.17, "along b": 0.81, "normal to the ab plane": "over 50"}, "hole_density_of_states_mass_mₑ": 1.4, "effective_density_of_valence_states_at_300_K_per_cm3": 4e+19, "valence_top_at": "Γ", "distance_to_the_next_valence_band_eV": 0.21}, "ground_state": {"method": "r²SCAN", "program": "dft", "energy_above_hull_meV_per_atom": 105, "magnetic_order": "none"}, "notes_on_the_results": {"notes": ["Holes, whose edge lies at Γ: 0.17 mₑ along a, 0.81 along b and 570 normal to the ab plane, with a harmonic mean of 0.43. Their density-of-states mass, with all bands and valleys, is 1.37 mₑ. At the edge's own wavevector, the next band lies 0.31 eV lower. Among the states within 0.1 eV of the edge, that vertical distance falls to about 0.21 eV.", "The remaining notes are on the crystal's structure and ground state.", "The crystal lies 105 meV per atom above another structure of this formula, one from the Materials Project in space group P1."]}, "run_times": {"this_property": ["r²SCAN single point with band energies, 2 runs (10 atoms, 80 k-points): 6 s (bands at 1 k-point) and 25 s (bands at 127 k-points) on 4 vCPUs.", "r²SCAN single point with band energies, 4 runs (10 atoms, 80 k-points): from 6 s (bands at 248 k-points) to 9 s (bands at 320 k-points) on 16 vCPUs, summing to 32 s.", "BoltzTraP2, band interpolation and Boltzmann transport (10 atoms, 5 bands, 625 irreducible k-points): 11 s on 4 vCPUs (Intel Xeon).", "Together these used 11 vCPU-minutes."]}}